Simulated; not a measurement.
{"formula": "KCoB4O6F3", "space_group": "P2_1/c", "property": "Bader charges", "method": {"name": "r²SCAN+U (U = 2.3 eV on Co), with Bader's analysis of the density", "program": "our DFT code", "known_error": "In our tests on over 100 crystals, our DFT code's and VASP's mean charges of an element differed by 0.01 e in the median, and by about 0.3 e at most, in perchlorates, where our DFT code's match a calculation with all the electrons."}, "notes": ["A Bader charge is not an oxidation state: in a salt it's usually smaller, and in an alloy it also counts how the atoms share the space.", "Our own script averages the atoms' charges, and gives any maximum of the density on a bond between two like atoms of a non-metal or metalloid to those atoms.", "The remaining notes are on the crystal's structure and ground state.", "In our tests on oxides, the gap in r²SCAN with a U missed measured ones by 0.5 eV on average, and was about as often too wide as too narrow.", "r²SCAN+U can choose the wrong magnetic order, or give one to a crystal that really has none."], "caution": "The crystal's structure or ground state is in some doubt; see the notes after the results.", "structure": {"cell": {"a": 9.113, "b": 7.584, "c": 8.76, "beta": 90.11}, "sites": [["K", "4e", 0.0152, 0.2298, 0.3732], ["Co", "4e", 0.491, 0.2363, 0.3792], ["B", "4e", 0.2952, 0.0807, 0.1223], ["B", "4e", 0.3018, 0.5903, 0.8763], ["B", "4e", 0.3036, 0.0808, 0.626], ["B", "4e", 0.3568, 0.5823, 0.3754], ["O", "4e", 0.3373, 0.0598, 0.2808], ["O", "4e", 0.3444, 0.2494, 0.0628], ["O", "4e", 0.355, 0.5626, 0.0311], ["O", "4e", 0.3573, 0.5665, 0.5306], ["O", "4e", 0.362, 0.0645, 0.7844], ["O", "4e", 0.3642, 0.7455, 0.31], ["F", "4e", 0.1379, 0.0663, 0.1055], ["F", "4e", 0.1459, 0.6187, 0.8781], ["F", "4e", 0.1469, 0.0713, 0.6429]], "relaxed_in": "r²SCAN+U (U = 2.3 eV on Co)", "starting_structure": "a measured one from the Crystallography Open Database"}, "values": {"mean_charges_e": {"K": 0.92, "Co": 1.48, "B": 2.45, "O": -1.6, "F": -0.87}, "mean_basin_volumes_Å3": {"K": 19.7, "Co": 8.9, "B": 1.2, "O": 12.3, "F": 14.4}}, "ground_state": {"method": "r²SCAN+U", "program": "our DFT code", "energy_above_hull_meV_per_atom": 0, "magnetic_order": "ferromagnetic", "kind_of_order_is_decided_in_this_method": false}, "notes_on_the_results": {"notes": ["The remaining notes are on the crystal's structure and ground state.", "The magnetic order is undecided, since the lowest states are too close to rank with confidence."]}, "run_times": {"this_property": ["Our DFT code, r²SCAN+U single point with Bader charges (60 atoms, 75 k-points, spin-polarised): 2.0 min on 16 vCPUs (AMD EPYC)."]}}